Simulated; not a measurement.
{"property": "core-level binding energies and their shifts (XPS)", "surface": "bare Pt(111)", "species": "What this step leaves on the surface.", "step": "Dissociative adsorption, on bare Pt(111): Ru(dmbd)(CO)₃ dissociates at its bond to CO", "equation": "Ru(dmbd)(CO)₃ → Ru(dmbd)(CO)₂* + CO*", "notation": "A star marks what is bound to the surface. dmbd is 2,3-dimethylbutadiene and CO is carbonyl.", "molecules": ["Ru(dmbd)(CO)₃, tricarbonyl(2,3-dimethylbutadiene)ruthenium"], "structure_from": "r²SCAN+rVV10 in our DFT code relaxed it, after a search with a learned potential. In that functional the step's energy is -4.36 eV, where a negative one is downhill. That doesn't show that the step occurs, and the product may have lower forms.", "series": ["Core levels after a step on several surfaces: Ru(dmbd)(CO)₃ dissociates at its bond to CO, changing the surface"], "slab": "The slab was cut from the bulk crystal, with 4 atomic layers. The lowest 2 are held at the bulk's places. Here its cell has 64 Pt, Ru, 9 C, 10 H and 3 O in all, on 1.07 nm², which makes 0.94 of the added species per nm².", "definition": "A binding energy is the energy that takes one electron out of that atom's core shell, with the other electrons relaxed and the nuclei held, as in the main line of an X-ray photoelectron spectrum (XPS). It counts from the Fermi level. For a shift from a gas, the clean face's work function is added. A shift is this line less the other, so that a positive one is a higher binding energy. Its initial-state part is the change in the depth of the shell's Kohn–Sham level without a hole, and its final-state part is the rest, which is negative where the hole is better screened. Satellites, multiplets and vibrations are left out.", "method": "Plane-wave PAW DFT in VASP 6.6.1, in r²SCAN, RPBE and PBEsol, all on that one structure, with a cutoff of 450 eV, real-space projectors, Gaussian smearing of 0.15 eV, a Γ-centred 3×3 mesh, and the Coulomb kernel cut off across the vacuum. The PAW files are Pt, Ru, C, H and O. Each energy is the difference of two self-consistent total energies, with and without the hole (ΔSCF). The hole is spherical and has no spin, and the rest of the core is frozen. The runs have no spin. The electron goes to the Fermi level. Our own classical correction, for a charge and its mirror image with the calculated dipole, takes out the repulsion of the hole's periodic images. Charges are Bader's, from critic2, and count the hole's own. They're only a rough guide to a shift, since a hole makes its atom's basin swell, and the border between two atoms of one element moves easily. So a species' gain of Bader electrons overstates what the hole draws from the slab, most of all where its atom is bonded to the surface. A bond here is a distance within about 0.4 Å of the sum of two covalent radii.", "scale": "The calculation gives only differences, so each functional is made to match one measured line of each element, which no shift depends on: Ru 3d5/2 at 280 eV from the Fermi level in ruthenium (as given by the X-Ray Data Booklet); C 1s at 290.84 eV in CH4 gas (as given by Wang and Chong, 2025); O 1s at 539.9 eV in H2O gas (as given by Ozaki et al., 2016); Pt 4f7/2 at 71.07 eV from the Fermi level in platinum (as given by NIST Technical Note 1289).", "known_errors": "Our lab check was on faces of metals, clean and with atoms or small molecules. r²SCAN missed 19 measured shifts of the substrate's own top atoms by 0.07 eV on average, or 20% of their mean size (RPBE by 0.06 eV and PBEsol by 0.06 eV), and by 0.1 at most, and had the right sign in 15 of the 15 of 0.2 eV or more. It missed 34 binding energies by 0.20 eV on average, or 0.05% (RPBE by 0.26 eV and PBEsol by 0.27 eV), and by 0.7 at most. In a change of those from one species or surface to another it missed by 0.29 eV, or 23% of the changes' mean size. That met our own marks. It had no case like this one, with such a species on this sort of substrate, so these values' errors may be larger. A transition metal's own line in a compound is less sure: r²SCAN missed 6 measured shifts of Ti, Cr, Fe and Co between gases by 0.45 eV on average, or 18% (HSE06 by 0.30 eV). The scale of Ru is set in a metallic crystal, and carries over to other materials less well. On such scales r²SCAN's binding energies of gases were off from measurements by -0.1 to +0.1 eV for Sn, -1.2 to -0.3 eV for Ti, -1.1 to -0.3 eV for Cr, +0.3 to +0.4 eV for Fe and +0.2 to +0.9 eV for Co (at most 0.3%), and no other element was tested. A distance between such a line and another element's has that error too, and shifts between like compounds should be surer. On the molecules by which we chose the PAW files, r²SCAN's shifts differed on average from those of all-electron PySCF, whose whole core relaxes, by 0.34 eV for Ru (5%; 3 molecules; 0.07 eV in the final-state part alone), 0.05 eV for C (1%; 10 molecules; 0.03 eV in the final-state part alone), 0.03 eV for O (2%; 8 molecules; 0.05 eV in the final-state part alone) and 0.03 eV for Pt (2%; 3 molecules; 0.05 eV in the final-state part alone). In tests on Al, Cu or Ru, a line moved by 0.02 eV on average and 0.07 at most with the holes twice as far apart, at the same coverage (6 holes, in PBEsol); by 0.01 eV on average and 0.02 at most with a finer k-mesh (6 holes, in PBEsol); by 0.04 eV on average and 0.14 at most with a cutoff of 600 eV and exact projectors (6 holes, in r²SCAN). At the top of a tall species the holes' distance moved one by 0.11 eV. No thicker slab of a metal was tested. No shift of a surface species from a free molecule was checked against measurements, and such a one also has the error of the face's vacuum level. The lines are for this coverage, and include the field of the species in the other cells. In three PBEsol tests outside metals, a quarter of the coverage moved a line by 0.14 to 0.37 eV, or 14 to 27% of the species' change to the vacuum level. A line also depends on its structure: bonds 0.02 Å shorter moved one molecule's Hf 4f by 0.22 eV.", "doubts_on_the_structure": ["The program warned of the electronic state or energy of the lowest product (unconfirmed nonmagnetic state)."], "substrate": {"about": "Its own lines are of a hole in a supercell of 64 atoms of the bulk crystal, at the slab's calculated lattice. The scales' crystals have lattices of their own, so even a pure metal's line can differ a little from the one that sets its scale.", "binding_energy_eV": {"Pt 4f7/2": {"r²SCAN": 71.06, "RPBE": 71.06, "PBEsol": 71.06}}, "clean_face's_work_function_eV": {"r²SCAN": 5.79, "RPBE": 5.53, "PBEsol": 5.84}, "work_function_with_the_species_in_r²SCAN_eV": 4.83}, "lines": [{"line": "Ru 3d5/2", "atom": "Ru1", "which_is": "Ru in C8H10O2Ru, bonded to 6 C, and to Pt of the surface", "atoms_like_it_with_itself": 1, "bond_lengths_ang": {"C": [2.0, 2.01, 2.18, 2.22, 2.22, 2.26], "surface Pt": [2.59]}, "height_over_the_clean_face's_outermost_heavy_atom_ang": 2.2, "binding_energy_eV": {"r²SCAN": 280.24, "RPBE": 280.21, "PBEsol": 280.15}, "shifts": [{"from": "free Ru(dmbd)(CO)3's Ru bonded to 7 C", "eV": {"r²SCAN": -1.38, "RPBE": -1.46, "PBEsol": -1.24}, "initial-state_part_in_r²SCAN_eV": 1.13, "final-state_part_in_r²SCAN_eV": -2.51}], "in_r²SCAN": {"bader_charge_without_and_with_the_hole_e": [0.67, 0.28], "species'_gain_of_bader_electrons_with_the_hole": 1.03, "correction_for_the_hole's_images_already_included_eV": -0.01}}, {"line": "C 1s", "atom": "C2", "which_is": "C in CO, bonded to O, and to 3 Pt of the surface", "atoms_like_it_with_itself": 1, "bond_lengths_ang": {"O": [1.19], "surface Pt": [2.07, 2.09, 2.09]}, "height_over_the_clean_face's_outermost_heavy_atom_ang": 1.4, "binding_energy_eV": {"r²SCAN": 285.77, "RPBE": 285.72, "PBEsol": 285.9}, "shifts": [{"from": "free Ru(dmbd)(CO)3's C bonded to O and Ru", "eV": {"r²SCAN": -1.45, "RPBE": -1.45, "PBEsol": -1.26}, "initial-state_part_in_r²SCAN_eV": 1.3, "final-state_part_in_r²SCAN_eV": -2.75}], "in_r²SCAN": {"bader_charge_without_and_with_the_hole_e": [0.87, 0.11], "species'_gain_of_bader_electrons_with_the_hole": 1.21, "correction_for_the_hole's_images_already_included_eV": 0.0}}, {"line": "O 1s", "atom": "O3", "which_is": "O in CO, bonded to C", "atoms_like_it_with_itself": 1, "bond_lengths_ang": {"C": [1.19]}, "height_over_the_clean_face's_outermost_heavy_atom_ang": 2.6, "binding_energy_eV": {"r²SCAN": 530.39, "RPBE": 530.42, "PBEsol": 530.51}, "shifts": [{"from": "free Ru(dmbd)(CO)3's O bonded to C", "eV": {"r²SCAN": -2.99, "RPBE": -3.03, "PBEsol": -2.83}, "initial-state_part_in_r²SCAN_eV": -0.08, "final-state_part_in_r²SCAN_eV": -2.91}], "in_r²SCAN": {"bader_charge_without_and_with_the_hole_e": [-1.09, -0.71], "species'_gain_of_bader_electrons_with_the_hole": 0.89, "correction_for_the_hole's_images_already_included_eV": 0.0}}, {"line": "C 1s", "atom": "C4", "which_is": "C in C8H10O2Ru, bonded to O and Ru, and to Pt of the surface", "atoms_like_it_with_itself": 2, "bond_lengths_ang": {"O": [1.17], "Ru": [2.0], "surface Pt": [2.01]}, "height_over_the_clean_face's_outermost_heavy_atom_ang": 2.2, "binding_energy_eV": {"r²SCAN": 285.81, "RPBE": 285.71, "PBEsol": 285.89}, "shifts": [{"from": "free Ru(dmbd)(CO)3's C bonded to O and Ru", "eV": {"r²SCAN": -1.41, "RPBE": -1.45, "PBEsol": -1.28}, "initial-state_part_in_r²SCAN_eV": 1.11, "final-state_part_in_r²SCAN_eV": -2.52}], "in_r²SCAN": {"bader_charge_without_and_with_the_hole_e": [0.94, 0.25], "species'_gain_of_bader_electrons_with_the_hole": 1.01, "range_of_the_like_atoms'_initial-state_shifts_from_this_one_eV": [0.0, 0.07], "correction_for_the_hole's_images_already_included_eV": 0.0}}, {"line": "C 1s", "atom": "C5", "which_is": "C in C8H10O2Ru, bonded to 2 H, C and Ru", "atoms_like_it_with_itself": 2, "bond_lengths_ang": {"H": [1.08, 1.08], "C": [1.41], "Ru": [2.26]}, "height_over_the_clean_face's_outermost_heavy_atom_ang": 3.3, "binding_energy_eV": {"r²SCAN": 283.31, "RPBE": 283.36, "PBEsol": 283.41}, "shifts": [{"from": "free Ru(dmbd)(CO)3's C bonded to 2 H, C and Ru", "eV": {"r²SCAN": -0.73, "RPBE": -0.87, "PBEsol": -0.72}, "initial-state_part_in_r²SCAN_eV": 1.44, "final-state_part_in_r²SCAN_eV": -2.17}], "in_r²SCAN": {"bader_charge_without_and_with_the_hole_e": [-0.11, -1.21], "species'_gain_of_bader_electrons_with_the_hole": 0.8, "correction_for_the_hole's_images_already_included_eV": -0.02}}, {"line": "C 1s", "atom": "C6", "which_is": "C in C8H10O2Ru, bonded to 3 C and Ru", "atoms_like_it_with_itself": 2, "bond_lengths_ang": {"C": [1.42, 1.44, 1.5], "Ru": [2.18]}, "height_over_the_clean_face's_outermost_heavy_atom_ang": 4.1, "doubt": "The hole draws much of an electron from the slab, although it lies over 4 Å above the surface. That state may be weak in a spectrum, whose main line would then lie higher.", "binding_energy_eV": {"r²SCAN": 284.57, "RPBE": 284.57, "PBEsol": 284.66}, "shifts": [{"from": "free Ru(dmbd)(CO)3's C bonded to 3 C and Ru", "eV": {"r²SCAN": -0.66, "RPBE": -0.79, "PBEsol": -0.65}, "initial-state_part_in_r²SCAN_eV": 1.25, "final-state_part_in_r²SCAN_eV": -1.91}], "in_r²SCAN": {"bader_charge_without_and_with_the_hole_e": [-0.12, -1.21], "species'_gain_of_bader_electrons_with_the_hole": 0.83, "range_of_the_like_atoms'_initial-state_shifts_from_this_one_eV": [0.0, 0.09], "correction_for_the_hole's_images_already_included_eV": -0.04}}, {"line": "C 1s", "atom": "C7", "which_is": "C in C8H10O2Ru, bonded to 3 H and C", "atoms_like_it_with_itself": 2, "bond_lengths_ang": {"H": [1.09, 1.09, 1.1], "C": [1.49]}, "height_over_the_clean_face's_outermost_heavy_atom_ang": 3.3, "binding_energy_eV": {"r²SCAN": 284.11, "RPBE": 284.14, "PBEsol": 284.04}, "shifts": [{"from": "free Ru(dmbd)(CO)3's C bonded to 3 H and C", "eV": {"r²SCAN": -1.02, "RPBE": -1.15, "PBEsol": -1.03}, "initial-state_part_in_r²SCAN_eV": 0.92, "final-state_part_in_r²SCAN_eV": -1.94}], "in_r²SCAN": {"bader_charge_without_and_with_the_hole_e": [-0.01, -1.15], "species'_gain_of_bader_electrons_with_the_hole": 0.6, "correction_for_the_hole's_images_already_included_eV": -0.05}}, {"line": "O 1s", "atom": "O8", "which_is": "O in C8H10O2Ru, bonded to C", "atoms_like_it_with_itself": 2, "bond_lengths_ang": {"C": [1.17]}, "height_over_the_clean_face's_outermost_heavy_atom_ang": 3.0, "binding_energy_eV": {"r²SCAN": 531.04, "RPBE": 531.03, "PBEsol": 531.1}, "shifts": [{"from": "free Ru(dmbd)(CO)3's O bonded to C", "eV": {"r²SCAN": -2.34, "RPBE": -2.42, "PBEsol": -2.24}, "initial-state_part_in_r²SCAN_eV": 0.08, "final-state_part_in_r²SCAN_eV": -2.42}], "in_r²SCAN": {"bader_charge_without_and_with_the_hole_e": [-1.14, -0.73], "species'_gain_of_bader_electrons_with_the_hole": 0.84, "range_of_the_like_atoms'_initial-state_shifts_from_this_one_eV": [0.0, 0.2], "correction_for_the_hole's_images_already_included_eV": -0.01}}, {"line": "Pt 4f7/2", "atom": "Pt9", "which_is": "surface Pt bonded to 9 Pt, and to C of the species", "atoms_like_it_with_itself": 3, "bond_lengths_ang": {"Pt": "2.73 to 2.90", "species C": [2.07]}, "height_over_the_clean_face's_outermost_heavy_atom_ang": 0.1, "binding_energy_eV": {"r²SCAN": 71.23, "RPBE": 71.18, "PBEsol": 71.16}, "shifts": [{"from": "the substrate's own line", "eV": {"r²SCAN": 0.16, "RPBE": 0.12, "PBEsol": 0.1}, "initial-state_part_in_r²SCAN_eV": -0.19, "final-state_part_in_r²SCAN_eV": 0.35}], "in_r²SCAN": {"bader_charge_without_and_with_the_hole_e": [0.03, 0.09], "range_of_the_like_atoms'_initial-state_shifts_from_this_one_eV": [-0.07, 0.0], "correction_for_the_hole's_images_already_included_eV": 0.0}}, {"line": "Pt 4f7/2", "atom": "Pt10", "which_is": "surface Pt bonded to 9 Pt, and to C of the species", "atoms_like_it_with_itself": 2, "bond_lengths_ang": {"Pt": "2.77 to 2.93", "species C": [2.01]}, "height_over_the_clean_face's_outermost_heavy_atom_ang": 0.2, "binding_energy_eV": {"r²SCAN": 71.7, "RPBE": 71.62, "PBEsol": 71.59}, "shifts": [{"from": "the substrate's own line", "eV": {"r²SCAN": 0.63, "RPBE": 0.56, "PBEsol": 0.53}, "initial-state_part_in_r²SCAN_eV": 0.21, "final-state_part_in_r²SCAN_eV": 0.42}], "in_r²SCAN": {"bader_charge_without_and_with_the_hole_e": [0.02, 0.07], "range_of_the_like_atoms'_initial-state_shifts_from_this_one_eV": [0.0, 0.13], "correction_for_the_hole's_images_already_included_eV": 0.0}}, {"line": "Pt 4f7/2", "atom": "Pt11", "which_is": "surface Pt bonded to 9 Pt, and to Ru of the species", "atoms_like_it_with_itself": 1, "bond_lengths_ang": {"Pt": "2.70 to 2.98", "species Ru": [2.59]}, "height_over_the_clean_face's_outermost_heavy_atom_ang": 0.0, "binding_energy_eV": {"r²SCAN": 71.15, "RPBE": 71.11, "PBEsol": 71.1}, "shifts": [{"from": "the substrate's own line", "eV": {"r²SCAN": 0.09, "RPBE": 0.05, "PBEsol": 0.04}, "initial-state_part_in_r²SCAN_eV": -0.08, "final-state_part_in_r²SCAN_eV": 0.17}], "in_r²SCAN": {"bader_charge_without_and_with_the_hole_e": [-0.15, -0.09], "correction_for_the_hole's_images_already_included_eV": 0.0}}], "agreement_of_the_functionals": {"shifts_whose_sign_they_agree_on": 9, "shifts_whose_sign_they_disagree_on": 0, "other_shifts_within_0.1_eV_of_zero_in_one_or_more": 2, "their_mean_span": "0.15 eV, or 13% of the shifts' mean size"}, "clean_face's_top_atoms'_binding_energies_in_r²SCAN_eV": ["Pt bonded to 9 Pt, 0.0 Å deep: 70.72", "Pt bonded to 12 Pt, 2.3 Å deep: 71.01"], "structure": {"about": "In Å, with z along the outward normal. The atoms with lines are numbered, and the rest of the species and the slab's nearest atoms follow.", "cell_ang": [[11.102, 0.0, 0.0], [-5.551, 9.615, 0.0], [0.0, 0.0, 23.0]], "atoms": ["Ru1 0.00 0.00 0.00", "C2 4.47 -2.05 -0.76", "O3 4.45 -2.06 0.42", "C4 1.68 1.08 0.02", "C5 1.18 -1.59 1.09", "C6 -0.88 -0.57 1.91", "C7 -0.94 -2.99 1.08", "O8 2.45 1.51 0.79", "Pt9 5.86 -1.24 -2.06", "Pt10 1.69 1.15 -1.99", "Pt11 0.30 -1.34 -2.20", "C -0.06 0.56 2.15", "C -2.36 -0.57 2.14", "C -0.20 -1.73 1.38", "H -0.55 1.49 2.39", "H 0.95 0.46 2.52", "H -2.72 0.44 2.30", "H -2.91 -1.02 1.32", "H -2.58 -1.16 3.04", "H -0.35 -3.64 0.42", "H -1.91 -2.82 0.62", "H -1.10 -3.53 2.02", "H 1.64 -2.38 0.51", "H 1.86 -1.02 1.71", "C -1.30 1.53 -0.07", "O -1.91 2.28 0.59", "Pt -1.21 1.23 -2.06", "Pt 4.44 -3.68 -2.08", "Pt 3.06 -1.26 -2.09", "Pt 1.62 -3.69 -2.21", "Pt 7.16 1.16 -2.21", "Pt -1.12 -3.66 -2.21", "Pt 8.59 -1.26 -2.17", "Pt 1.68 -0.47 -4.42", "Pt 0.26 -2.87 -4.50", "Pt 4.44 1.20 -2.20", "Pt -1.12 -0.46 -4.43", "Pt 3.05 3.57 -2.19", "Pt 7.25 -3.67 -2.20", "Pt 0.28 3.60 -2.22", "Pt 7.19 -0.48 -4.45", "Pt 2.99 1.91 -4.43", "Pt 4.43 -0.48 -4.45", "Pt 5.81 -2.87 -4.45", "Pt 0.26 1.91 -4.42", "Pt 3.00 -5.99 -2.22"]}, "run_times": ["the ground state of a slab in VASP, in PBEsol and then RPBE and then r²SCAN (87 atoms): 3,231 s on 16 vCPUs (AMD EPYC).", "a core hole of a slab in VASP, in PBEsol and then RPBE and then r²SCAN, 11 runs (87 atoms): 1,579 to 3,410 s each on 16 vCPUs (AMD EPYC, Intel Xeon)."]}